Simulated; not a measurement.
{"formula": "V3Mo2Ru", "space_group": "Cmmm", "property": "orbital make-up of the electronic states", "method": {"name": "r²SCAN, with Löwdin's projections of the states", "program": "our DFT code", "known_error": "In our tests on 61 crystals, our DFT code and VASP agreed within 0.05 eV on a centre and 1 point on a share nine times in ten, but another choice of orbitals often changes a share by 10 to 60% of itself, and typically moves a centre by 0.1 eV, or by 0.3 for an early metal's d and 0.7 for a metal's p."}, "notes": ["Our DFT code projects the states on free atoms' orbitals, made orthogonal by Löwdin's method, and our own script averages over energy, so counts and shares are approximate.", "A shell's centre is the mean energy of the middle 80% of its filled states, over all its element's atoms, and its marks are the means around their 10% and 90% points. Its count includes its share of the bonds, so a formally empty shell has one too.", "Energies are from the Fermi level, and states are counted down to −12 eV, or −17 for V 3d and Mo 4d. A shell may have gaps between its marks, so its centre is a mean and needn't be a level. Weight in a distant band can pull a mark far out, and the centre too.", "Densities of states are of both spins, and are converged to about 5%, except beside narrow peaks and in dips. Those at the Fermi level are averaged over about 0.1 eV, so beside a steep edge they take in its tail.", "The rest of the states lies in shells that aren't named, such as most elements' outer s, or in no orbital, as between the atoms. Most metals' empty p shells aren't projected on, so their neighbours' counts and shares take in part of that weight."], "values": {"filled_shells": {"V 3d": {"electrons_per_atom": 3.8, "centre_eV": -2.11, "lower_mark_eV": -4.1, "upper_mark_eV": -0.7}, "Mo 4d": {"electrons_per_atom": 5.4, "centre_eV": -2.46, "lower_mark_eV": -4.3, "upper_mark_eV": -0.8}, "Ru 4d": {"electrons_per_atom": 7.3, "centre_eV": -3.19, "lower_mark_eV": -4.6, "upper_mark_eV": -1.4}}, "states_at_the_fermi_level_per_eV_per_atom": 0.55, "mean_states_per_eV_per_atom_in_ranges_from_the_fermi_level": {"−1.5 to 0 eV": 1.05, "−0.3 to 0 eV": 0.57, "0 to 0.3 eV": 0.53, "0 to 1.5 eV": 1.05}, "shares_at_the_fermi_level_percent": {"V 3d": 41, "Mo 4d": 32, "Ru 4d": 12, "the rest": 15}, "states_at_the_fermi_level_per_eV_per_atom_of_its_element": {"V 3d": 0.45, "Mo 4d": 0.53, "Ru 4d": 0.4}}, "structure": {"cell": {"a": 4.288, "b": 12.878, "c": 6.068}, "sites": [["V", "4k", 0, 0, 0.2515], ["V", "8n", 0, 0.3327, 0.2505], ["Mo", "2b", 0.5, 0, 0], ["Mo", "2c", 0.5, 0, 0.5], ["Mo", "4i", 0, 0.1673, 0], ["Ru", "4j", 0, 0.1677, 0.5]], "relaxed_in": "r²SCAN", "starting_structure": "a calculated one from the Alexandria database"}, "ground_state": {"method": "r²SCAN", "program": "our DFT code", "energy_above_hull_meV_per_atom": 3, "magnetic_order": "none"}, "notes_on_the_results": {"notes": ["Within 1.5 eV of the Fermi level the density of states, per eV and atom and averaged over about 0.1 eV, is highest (1.66) at −1.35 eV. Within 1.5 eV of the Fermi level it is lowest (0.49) at +0.30 eV."]}, "run_times": {"this_property": ["Our DFT code, r²SCAN single point with density of states (12 atoms, 486 k-points, 2,816-point k-mesh for the density of states): 48 s on 16 vCPUs (AMD EPYC)."]}}